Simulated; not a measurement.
{"formula": "BeSiN2", "space_group": "I-42d", "property": "point defect", "of": {"defect": "N vacancy"}, "method": {"name": "HSE06 supercell at one k-point, with the atoms held where r²SCAN left them after a search in PBEsol, and corrected for its size", "program": "VASP 6.6.1, with our DFT code for the band gap and the permittivities, and pydefect 0.10.1 for the correction", "known_error": "Seven anion vacancies' levels were 0.5 eV from measured ones on average."}, "notes": ["Charges from +3 to −3 were calculated, in a supercell of 96 atoms whose images lie 9.5 Å apart. There, at one mean-value k-point, away from Γ, VASP relaxed 20 defect structures with PBEsol, and then, with r²SCAN, the best at each charge that the defect held. A relaxation stops, often at its first step in the second functional, once it is predicted to gain under 4 meV more in the first or 8 meV in the second, and that gain is counted. One that runs out of steps may have up to 50 meV left. The size correction (after Kumagai and Oba) uses a static permittivity of 8.2 to 8.4 by axis.", "The remaining notes are on the crystal's structure and ground state.", "The gap in r²SCAN is typically 20 to 30% too narrow, by our tests."], "caution": "Some of these results are doubtful; see the notes after them.", "values": {"host_band_gap_eV": 4.87, "stable_charges": [3, 1, 0], "further_charges_may_be_stable": true, "transition_levels": [{"charges": "+3/+1", "above_valence_band_eV": 0.8, "below_conduction_band_eV": 4.07}, {"charges": "+1/0", "above_valence_band_eV": 4.57, "below_conduction_band_eV": 0.3}]}, "structure": {"cell": {"a": 4.051, "c": 8.116}, "sites": [["Be", "4a", 0, 0, 0], ["Si", "4b", 0, 0, 0.5], ["N", "8d", 0.2558, 0.25, 0.125]], "relaxed_in": "r²SCAN", "starting_structure": "a calculated one from the Alexandria database"}, "ground_state": {"method": "r²SCAN", "program": "our DFT code", "energy_above_hull_meV_per_atom": 0, "magnetic_order": "none"}, "notes_on_the_results": {"notes": ["VASP then ran HSE06 on five of the defect's structures and on the perfect cell, with the atoms held. Those are the states that were stable in r²SCAN or might become so, and the hybrid hasn't tested any other charge. The valence-band top is the perfect cell's highest level, moved by r²SCAN's step from its k-point to the true top, and the gap of 4.9 eV is HSE06's by our DFT code.", "As the Fermi level rises through the gap, the defect's charge goes from +3 to +1, then 0. (+3/+1) lies 0.80 eV above the valence-band top and 4.07 eV below the conduction-band bottom. It takes more than one electron at once, but there the charge +2 lies 0.06 eV higher, so near that a negative U isn't shown. (+1/0) lies 4.57 eV above the valence-band top and 0.30 eV below the conduction-band bottom. No negative state was found to be stable in the gap (though the crossing (0/−1) lies only 0.09 eV inside the conduction band).", "Counting from the valence-band top, the study from r²SCAN's energies, in the same gap, has (+3/+2) at 0.85 eV; (+2/+1) at 0.88 eV; (+1/0) at 4.63 eV.", "At a charge of +3, its 2 nearest Si (at first 1.74 Å away) move about 0.4 Å outwards, and its 2 nearest Be (at first 1.77 Å away) move about 0.4 Å outwards. At a charge of +1, its 2 nearest Si (at first 1.74 Å away) move about 0.05 Å inwards, and its 2 nearest Be (at first 1.77 Å away) move about 0.3 Å outwards. At a charge of 0, with one unpaired electron and 56% of the atoms' spin on two Be and two Si, its 2 nearest Si (at first 1.74 Å away) move about 0.1 Å inwards, and its 2 nearest Be (at first 1.77 Å away) move about 0.2 Å outwards.", "HSE06 often makes so wide a gap too narrow, by a few tenths of an eV or, in the widest, by over 2 eV, so levels may lie further from one edge or both than is given, and one just inside the true gap may be missed.", "Another form of this crystal is 2 meV per atom lower, so this one may be unstable to a distortion that this supercell can't hold."]}, "run_times": {"this_property": ["Our DFT code, r²SCAN single point (8 atoms, 128 k-points): 5 s on 4 vCPUs (Intel Xeon).", "Our DFT code, HSE06 single point with band energies (8 atoms, 75 k-points, bands at 1 k-point): 8 s on 16 vCPUs (Intel Xeon).", "Our DFT code, r²SCAN single point with band energies (8 atoms, 245 k-points, bands at 4 k-points): 5 s on 4 vCPUs (Intel Xeon).", "Our DFT code, r²SCAN DFPT Γ-point phonons, permittivity and Born charges with their ground state (8 atoms, 128 k-points, further k-points of its own for the field's response): 17 s on 4 vCPUs (AMD EPYC).", "pydefect, finite-size charge corrections, 28 runs: 2 to 3 s each on 4 vCPUs, summing to 63 s.", "Its runs, timed or not, include those on the perfect crystal, and the semilocal search for the defect's structures."]}}